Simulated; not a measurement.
{"formula": "Li2SO4·H2O", "space_group": "P2_1", "property": "relaxed structure and ground state", "method": {"name": "MS2", "program": "VASP 6.6.1", "in_general": "The crystal is relaxed with density functional theory in VASP, a plane-wave PAW code, using MS2, a meta-GGA functional, with spin. DFT starts from a learned potential's guess (PET-MAD or PET-OMat) where that lies near the starting structure, and from the starting structure too where the guess goes far. A few collinear magnetic orders are tried wherever a moment survives, and the relaxation keeps the starting symmetry unless such an order lowers it. All this is at 0 K, for perfectly ordered crystals, without zero-point energy, spin–orbit coupling, a Hubbard U or long-range dispersion forces. VASP gives the energies, forces and stresses, and our own optimiser moves the atoms and the cell, with the stress corrected for the finite cutoff. In our tests, runs on one structure settled in states up to 0.17 eV per atom apart, and volumes were up to 8% too small."}, "structure": {"cell": {"a": 5.46, "b": 4.834, "c": 8.143, "beta": 107.08}, "sites": [["Li", "2a", 0.058, 0, 0.3951], ["Li", "2a", 0.1958, 0.5107, 0.0059], ["H", "2a", 0.4693, 0.8885, 0.3146], ["H", "2a", 0.4933, 0.6297, 0.5501], ["S", "2a", 0.2074, 0.0141, 0.7919], ["O", "2a", 0.0662, 0.1259, 0.6206], ["O", "2a", 0.0995, 0.137, 0.9227], ["O", "2a", 0.172, 0.7098, 0.7901], ["O", "2a", 0.4117, 0.9609, 0.4083], ["O", "2a", 0.48, 0.086, 0.8306]], "relaxed_in": "MS2", "starting_structure": "a measured one from the Crystallography Open Database", "before_relaxation": {"space_group": "P2_1", "cell": {"a": 5.454, "b": 4.857, "c": 8.173, "beta": 107.37}, "sites": [["Li", "2a", 0.0609, 0, 0.3943], ["Li", "2a", 0.1967, 0.5103, 0.0062], ["H", "2a", 0.4673, 0.9042, 0.3082], ["H", "2a", 0.4955, 0.643, 0.5634], ["S", "2a", 0.2076, 0.0134, 0.7922], ["O", "2a", 0.0662, 0.1273, 0.6217], ["O", "2a", 0.1003, 0.1364, 0.9217], ["O", "2a", 0.169, 0.7148, 0.7896], ["O", "2a", 0.4127, 0.9854, 0.397], ["O", "2a", 0.478, 0.0844, 0.8297]]}}, "values": {"volume_Å3_per_atom": 10.27, "density_g_per_cm3": 2.07, "formation_energy_eV_per_atom": -1.659, "band_gap_eV": 6.24, "least_direct_gap_eV": 6.24, "magnetic_order": "none"}, "measured": ["Measured at an unlisted temperature: a = 5.454 Å, b = 4.857 Å, c = 8.173 Å and β = 107.37° (Smith et al., The Journal of Chemical Physics, 1968; COD 1008190). The relaxed volume is 0.6% smaller. In the measured cell, the relaxed fractional coordinates put every atom within 0.14 Å of its measured place."], "notes_on_the_results": {"notes": ["Relaxed Li₂SO₄·H₂O: space group P2_1, 20 atoms in the primitive cell, 10.27 Å³ per atom, 2.07 g/cm³", "Neighbours: Li1 has 4 O (1 at 1.91, 2 at 1.92 and 1 at 1.94 Å) [LiO₄ tetrahedron, angles 104 to 121°]. Li2 has 4 O (1 at 1.91, 1 at 1.95 and 2 at 1.97 Å) [LiO₄ tetrahedron, angles 102 to 121°]. H1 and H2 have 1 O at 0.97 Å, and face 1 O at 1.95 Å (O–H···O 152 to 154°). S has 4 O (1 at 1.47 and 3 at 1.48 Å). O1, O2 and O3 have 1 S at 1.48 Å and 2 Li at 1.92 to 1.97 Å. O4 has 2 H at 0.97 Å (108° apart) and 1 Li at 1.91 Å. O5 has 1 S at 1.47 Å and 1 Li at 1.91 Å. The shortest Li–Li distance is 3.13 Å.", "Formation energy: −1.659 eV per atom, from bcc Li (space group Im-3m), H₂ molecules, orthorhombic S₈ (space group Fddd) and O₂ molecules.", "Magnetism: no moments survive from a start with parallel spins.", "Band gap (MS2): 6.24 eV, direct, at Γ."]}, "run_times": {"this_calculation": ["VASP, MS2 single point (20 atoms, 24 k-points, spin-polarised, light settings): 6.2 min on 4 vCPUs (AMD EPYC).", "VASP, MS2 single point (20 atoms, 90 k-points): 1.9 min on 16 vCPUs (AMD EPYC).", "The learned potential PET-OMat, finite-difference Hessian to precondition DFT's relaxation (20 atoms): 18 s on 4 vCPUs (AMD EPYC).", "VASP, MS2 relaxation (20 atoms, 24 k-points, 6 steps): 4.7 min on 16 vCPUs (AMD EPYC).", "VASP, MS2 single point with band energies (20 atoms, 48 k-points, bands at 117 k-points): 6.0 min on 16 vCPUs (AMD EPYC).", "Together these used 3.8 vCPU-hours."]}}